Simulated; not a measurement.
{"formula": "Sc2ZrNi4Ge2Si2", "space_group": "Immm", "property": "optical response and colour of a metal", "method": {"name": "r²SCAN", "program": "dft", "known_error": "In our tests on 21 metals, its reflectance near 633 nm missed the measured one by 4 percentage points in the median, but by 19 to 28 in copper, TiN and AuAl₂, and in an earlier test by 38 in VN."}, "notes": ["The spectrum is that of independent particles, without local fields or spin–orbit coupling. The free electrons' damping isn't calculated, but taken as 0.1 eV. The transitions between bands are smeared by 0.1 eV, and their lifetimes, which would smooth peaks and dips, are left out.", "A reflectance is a flat surface's at normal incidence, and the colour is that of its mirror reflection in daylight. They and ε are means over polarisations. The film is free-standing and has that mean ε, and the sunlight is AM1.5G. The sphere is far smaller than the wavelength, and a value for a range is a mean over photon energy.", "The lowest plasmon is taken as the first energy at which ε₁ rises through zero with an ε₂ under 2, or under 5 if that zero is sharp. The strongest peak of energy loss can lie far higher. Over 8 eV ε₁ often grazes zero, so the plasmon can be many eV wide, and another zero could have counted. Its energy hasn't been tested against measurement."], "structure": {"cell": {"a": 3.88, "b": 6.478, "c": 12.713}, "sites": [["Sc", "4i", 0, 0, 0.3742], ["Zr", "2b", 0, 0.5, 0.5], ["Ni", "8l", 0, 0.1965, 0.1725], ["Ge", "4j", 0.5, 0, 0.219], ["Si", "4g", 0, 0.3078, 0]], "relaxed_in": "r²SCAN", "starting_structure": "a calculated one from the Open Quantum Materials Database"}, "values": {"unscreened_plasma_energy_of_free_electrons_eV": 2.79, "least_unscreened_plasma_energy_over_polarisations_eV": 2.14, "polarisation_of_plasmon_and_onset": "along a", "lowest_plasmon_eV": 17.53, "interband_onset_eV": null, "reflectance_percent": {"450 nm": 44, "550 nm": 51, "633 nm": 51, "650 nm": 51}, "permittivity_at_633_nm": {"ε1": 3.3, "ε2": 20}, "interband_ε2": {"0.5 eV": 37, "0.75 eV": 27, "1 eV": 32, "1.25 eV": 29, "1.5 eV": 23, "2 eV": 20, "3 eV": 13, "5 eV": 10}, "colour_CIELAB": {"L*": 76, "a*": -2, "b*": 6, "C*": 7}, "sunlight_absorbed_by_an_opaque_piece_percent": 47, "daylight_through_a_10_nm_film_percent": 25, "width_of_hyperbolic_range_eV": 0.0, "absorption_of_a_small_sphere_in_water_um2_per_um3": {"400 to 700 nm": 15, "700 to 1350 nm": 5.1}, "mean_interband_ε2_from_800_to_2500_nm": 29}, "ground_state": {"method": "r²SCAN", "program": "dft", "energy_above_hull_meV_per_atom": 70, "magnetic_order": "none"}, "notes_on_the_results": {"notes": ["The free electrons' plasma energy is 2.79 eV (3.4 along a, 2.1 along b and 2.7 along c). The plasmon is given for light polarised along a, where the crystal conducts best. That polarisation's ε₁ first rises through zero at 0.72 eV, but with an ε₂ of 20 that is too damped to count as a plasmon. The lowest zero that is sharp, or has little loss, is the plasmon at 17.53 eV.", "For light polarised along a, the ε₂ of the transitions between bands is already over 1 at 0.3 eV, the lowest energy that is looked at, so no onset is given. A clear window, in which it stays under 1 just above the plasmon, is looked for only where the plasmon lies under 5 eV.", "At 633 nm, depending on the polarisation, it reflects 48% along a, 54% along b and 52% along c, a contrast of 7 points by the unrounded values.", "The absorption of a small sphere of it in water has no strong, clear peak between 0.5 and 5 eV, but rises to 46 μm² per μm³ by 5 eV. The sphere's plasmon needs ε₁ near −3.5 and a small ε₂.", "From 6.23 eV to 6.79 eV, ε₁ is negative for one polarisation and positive for another, and that is the widest of several such stretches. But to count as hyperbolic it has to be larger in size than ε₂ in both, and no such range is 0.05 eV wide. Within that stretch it comes nearest at 6.68 eV, where ε is 0.76 + 7.5i along a, −2.5 + 7.6i along b and 0.19 + 8.1i along c."]}, "run_times": {"this_property": ["r²SCAN single point with independent-particle optics (11 atoms, 432 k-points, 157 bands, k·p interpolation between the k-points): 3.5 min on 4 vCPUs (Intel Xeon)."]}}